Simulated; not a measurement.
{"formula": "Bi5O7I", "space_group": "C2/m", "property": "band gap under pressure", "method": {"name": "r²SCAN+rVV10, from cells of slightly less and more volume with the shape and atoms relaxed, at 0 K", "program": "dft", "known_error": "In our tests of r²SCAN on nine mostly stiff crystals without moments, the gap's dE/d ln V was on average 1.0 eV from the measured one and its dE/dP 7 meV per GPa, though a soft crystal's error per GPa can be many times that."}, "notes": ["Its molecules, chains or layers are only weakly bound to one another, so the modulus, and any slope per GPa, is rough.", "The slopes leave out spin–orbit coupling, which can change them.", "The remaining notes are on the crystal's structure and ground state.", "Without spin–orbit coupling, a wide gap in r²SCAN+rVV10 of an oxide of Bi is typically within about 10% of the measured edge of absorption.", "With spin–orbit coupling a gap in r²SCAN+rVV10 is usually too narrow, so it needn't be nearer the real one than the gap without."], "caution": "Some of these results are doubtful; see the notes after them.", "values": {"gap_slope_with_pressure_meV_per_GPa": -19.9, "gap_slope_with_log_volume_eV": 0.85, "least_direct_gap_slope_with_log_volume_eV": null, "hydrostatic_bulk_modulus_GPa": 42.4}, "structure": {"cell": {"a": 18.27, "b": 4.237, "c": 13.215, "beta": 107.83}, "sites": [["Bi", "4i", 0.0271, 0, 0.3598], ["Bi", "4i", 0.0986, 0, 0.1237], ["Bi", "4i", 0.2433, 0, 0.8707], ["Bi", "4i", 0.2952, 0, 0.6334], ["Bi", "4i", 0.3793, 0, 0.4125], ["O", "4i", 0.0914, 0, 0.5222], ["O", "4i", 0.1217, 0, 0.2939], ["O", "4i", 0.1991, 0, 0.7067], ["O", "4i", 0.2135, 0, 0.1205], ["O", "4i", 0.2714, 0, 0.4373], ["O", "4i", 0.3549, 0, 0.8349], ["O", "4i", 0.4352, 0, 0.5907], ["I", "4i", 0.4243, 0, 0.1233]], "relaxed_in": "r²SCAN+rVV10", "starting_structure": "a calculated one from the Materials Project"}, "ground_state": {"method": "r²SCAN+rVV10", "program": "dft", "energy_above_hull_meV_per_atom": 12, "band_gap_eV": 3.13, "band_gap_with_spin_orbit_eV": 2.68, "magnetic_order": "none"}, "notes_on_the_results": {"notes": ["With 2% less and more volume (steps of 0.02 in ln V), and the shape and atoms relaxed, the pressure changes by +0.92 and −0.78 GPa, which is a bulk modulus of 42.4 GPa. Each 1% of volume changes a by 0.53%, b by 0.10% and c by 0.36%, and the angles too.", "The r²SCAN+rVV10 gap changes by −16 meV when squeezed and by +18 meV when stretched, so dE/d ln V is 0.85 eV and dE/dP is −19.9 meV per GPa.", "The least direct gap changes by −13 meV when squeezed and by −35 meV when stretched. Those make no single slope. The squeezed side alone gives a dE/d ln V of 0.64 eV and the stretched side −1.75, and neither counts as a result.", "Its elastic constants didn't settle whether the structure is mechanically stable, and these results are for it with its symmetry kept.", "A slope of under 1 eV in the volume is within the method's error, so even its sign is unsure.", "The remaining notes are on the crystal's structure and ground state.", "The crystal lies 12 meV per atom above another structure of this formula, a measured one (COD 8104133) in space group Ibca.", "The ground state's band edges weren't searched for again with spin–orbit coupling, so its gap with that may be too wide."]}, "run_times": {"this_property": ["r²SCAN+rVV10 relaxation in a fixed cell, 7 runs (26 atoms, 96 k-points): from 20 s (1 step) to 1.7 min (8 steps) on 16 vCPUs, summing to 7.8 min.", "r²SCAN+rVV10 single point with band energies, 3 runs (26 atoms, 24 k-points): from 12 s (bands at 38 k-points) to 14 s (bands at 41 k-points) on 16 vCPUs, summing to 39 s.", "Together these used 2.3 vCPU-hours."]}}